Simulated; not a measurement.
{"material": "amorphous Fe₇₈Co₁₂B₁₀", "nominal_atomic_percent": {"B": 10.0, "Co": 12.0, "Fe": 78.0}, "how_its_cells_were_made": "The learned potential PET-OMat-S 1.0 cooled 4 melts of about 100 atoms (starting temperature 2700 to 3100 K) at 74 to 84 K/ps, with its pressure corrected to DFT's, to 45% of their starting temperature, and then to 300 K in a few ps. VASP, in r²SCAN at one k-point, with collinear spin from a ferromagnetic start, then relaxed each glass's atoms and volume at 0 K. So fast a quench leaves more disorder than a real glass has, and the composition may really crystallise or unmix.", "cell": "Number 1 of 4. One cell's values scatter about the glass's.", "atoms_in_the_cell": {"B": 10, "Co": 12, "Fe": 78}, "structure": {"method": "A learned potential's quench, relaxed in r²SCAN by VASP.", "cubic_cell_side_angstrom": 10.408, "positions_angstrom": {"B": [[10.15, 3.09, 3.39], [6.05, 6.61, 9.57], [7.79, 6.23, 1.82], [9.28, 3.52, 8.88], [1.46, 0.17, 10.21], [3.76, 6.4, 2.05], [9.91, 7.48, 5.36], [2.19, 0.31, 6.45], [1.23, 6.62, 0.25], [7.56, 8.65, 6.64]], "Co": [[7.14, 3.51, 8.83], [6.54, 3.49, 3.5], [10.12, 5.19, 5.63], [8.57, 2.02, 2.56], [4.77, 2.12, 3.74], [3.48, 0.69, 2.43], [6.75, 4.0, 6.06], [3.64, 8.42, 8.55], [5.03, 10.33, 8.26], [5.95, 9.45, 1.74], [2.2, 1.85, 0.67], [6.28, 10.11, 6.09]], "Fe": [[4.71, 3.79, 7.39], [0.93, 1.42, 3.02], [5.18, 4.64, 9.9], [3.86, 9.54, 6.22], [0.51, 9.84, 5.19], [9.83, 6.49, 1.4], [2.91, 5.46, 3.86], [5.77, 6.72, 1.35], [8.87, 2.89, 6.79], [0.09, 8.18, 3.29], [3.22, 7.31, 6.22], [0.64, 5.04, 3.19], [7.37, 9.78, 8.53], [4.35, 7.38, 3.78], [7.84, 6.57, 5.97], [8.64, 8.95, 4.83], [1.38, 6.93, 4.77], [0.13, 4.85, 10.02], [4.34, 2.71, 0.99], [8.64, 3.88, 4.54], [1.61, 9.88, 1.78], [8.67, 1.41, 8.81], [6.68, 5.81, 3.59], [3.69, 6.63, 0.01], [3.87, 0.09, 0.15], [7.8, 7.81, 0.25], [9.55, 10.25, 2.82], [2.56, 0.35, 8.44], [4.89, 10.08, 3.99], [7.78, 7.41, 8.37], [2.45, 2.54, 7.13], [4.69, 4.65, 2.55], [4.18, 2.09, 8.98], [2.76, 4.08, 9.16], [4.46, 1.46, 6.32], [3.83, 3.6, 5.12], [2.5, 5.04, 6.53], [7.29, 10.4, 3.59], [0.39, 1.15, 6.97], [1.88, 7.25, 2.11], [9.53, 1.49, 4.74], [8.8, 4.43, 2.18], [8.95, 6.4, 3.8], [1.93, 8.56, 10.08], [10.23, 9.95, 9.01], [7.97, 10.34, 0.71], [7.97, 5.41, 10.15], [9.55, 8.6, 7.12], [0.5, 6.7, 7.02], [10.18, 0.95, 0.77], [2.65, 3.11, 2.9], [6.64, 3.88, 1.23], [5.08, 5.77, 5.63], [6.2, 1.41, 2.01], [0.61, 2.21, 9.28], [1.97, 6.39, 8.72], [1.54, 8.84, 7.41], [4.23, 6.08, 8.11], [8.62, 2.78, 0.31], [3.83, 8.57, 1.73], [10.06, 8.78, 0.84], [6.47, 5.51, 7.83], [6.94, 1.8, 5.07], [2.35, 4.92, 1.13], [8.89, 5.22, 7.77], [7.94, 8.25, 2.54], [5.65, 7.92, 7.22], [6.55, 1.7, 7.54], [1.04, 3.28, 5.13], [0.44, 3.23, 1.4], [6.27, 1.37, 10.0], [6.39, 8.1, 4.72], [8.53, 0.31, 6.59], [10.07, 7.24, 9.27], [2.61, 1.27, 4.73], [2.54, 9.12, 4.01], [5.56, 8.65, 9.92], [0.62, 4.03, 7.7]]}}, "density": {"method": "The volume that VASP's r²SCAN gave after the learned potential's quench.", "known_error": "Against 31 measured amorphous metals it was 3% high on average, and its root-mean-square error in a change was 9%.", "g_per_cm3": 7.62}}